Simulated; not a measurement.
{"formula": "Ra2ScPaO6", "space_group": "Fm-3m", "property": "spin–orbit splittings at the band edges", "method": {"name": "r²SCAN with spin–orbit coupling", "program": "dft", "known_error": "In our tests on 11 semiconductors with no atom heavier than tellurium, r²SCAN's split-off energies were typically 5% under the measured ones (in Carrier and Wei, arXiv:cond-mat/0403409), while its gaps are usually too narrow, and its spin splittings have had only one test against measurement (Sakano et al., arXiv:1205.3005)."}, "notes": ["The bands, and so the gap, were made self-consistent with spin–orbit coupling, with no atom moved.", "The crystal has an inversion, which with time reversal keeps every level twofold, so no band's spins are split.", "The remaining notes are on the crystal's structure and ground state.", "Nearly all the compounds of Ra from which the hull is built are copies of like elements' compounds, so a missing competing phase is likelier than usual.", "Few compounds of Pa have been made, so a missing competing phase is likelier than usual.", "Where empty 5f levels set the gap, that in r²SCAN can be far narrower than a hybrid functional's, and we haven't tested it against measurement.", "With spin–orbit coupling a gap in r²SCAN is usually too narrow, so it needn't be nearer the real one than the gap without."], "structure": {"cell": {"a": 8.638}, "sites": [["Ra", "8c", 0.25, 0.25, 0.25], ["Sc", "4a", 0, 0, 0], ["Pa", "4b", 0.5, 0.5, 0.5], ["O", "24e", 0.2473, 0, 0]], "relaxed_in": "r²SCAN", "starting_structure": "a guess, made by putting other elements into another crystal's structure, with its cell estimated from like compounds, by learned potentials and a fit to DFT's volumes"}, "values": {"r²SCAN_gap_without_the_coupling_eV": 3.74, "r²SCAN_gap_with_the_coupling_eV": 3.45, "valence_top_at": "W", "conduction_bottom_at": "L", "valence_spin_splitting_meV": 0, "valence_spin_splitting_coefficient_α_eV_Å": 0, "conduction_spin_splitting_meV": 0, "conduction_spin_splitting_coefficient_α_eV_Å": 0}, "ground_state": {"method": "r²SCAN", "program": "dft", "energy_above_hull_meV_per_atom": 0, "magnetic_order": "none"}, "notes_on_the_results": {"notes": ["Without the coupling, neither edge is a threefold level that lies clear of the other bands, so no split-off energy is given."]}, "run_times": {"this_property": ["r²SCAN+SOC single point with band energies (10 atoms, 4×4×4 k-mesh, with a search for the band edges over many further k-points): 33 s on 16 vCPUs (Intel Xeon)."]}}